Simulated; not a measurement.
{"formula": "Ba2Bi3", "space_group": "Immm", "property": "orbital make-up of the electronic states", "method": {"name": "r²SCAN+rVV10, with Löwdin's projections of the states", "program": "our DFT code", "known_error": "In our tests on 61 crystals, our DFT code and VASP agreed within 0.05 eV on a centre and 1 point on a share nine times in ten, but another choice of orbitals often changes a share by 10 to 60% of itself, and typically moves a centre by 0.1 eV, or by 0.3 for an early metal's d and 0.7 for a metal's p."}, "notes": ["Our DFT code projects the states on free atoms' orbitals, made orthogonal by Löwdin's method, and our own script averages over energy, so counts and shares are approximate.", "A shell's centre is the mean energy of the middle 80% of its filled states, over all its element's atoms, and its marks are the means around their 10% and 90% points. Its count includes its share of the bonds, so a formally empty shell has one too.", "Energies are from the Fermi level, and states are counted down to −17 eV. A shell may have gaps between its marks, so its centre is a mean and needn't be a level. Weight in a distant band can pull a mark far out, and the centre too.", "Densities of states are of both spins, and are converged to about 5%, except beside narrow peaks and in dips. Those at the Fermi level are averaged over about 0.1 eV, so beside a steep edge they take in its tail.", "The rest of the states lies in shells that aren't named, such as most elements' outer s, or in no orbital, as between the atoms. Most metals' empty p shells aren't projected on, so their neighbours' counts and shares take in part of that weight.", "The empty d shell of Ba is projected on for the shares, and not for the counts.", "The d shell of Ba is wide enough to take in part of the neighbours' states, so its weight at the Fermi level can be too high.", "These states are calculated without spin–orbit coupling, which would split Ba 5p and Bi 6p."], "caution": "The crystal's structure or ground state is in some doubt; see the notes after the results.", "structure": {"cell": {"a": 4.79, "b": 7.908, "c": 10.165}, "sites": [["Ba", "4i", 0, 0, 0.2766], ["Bi", "2b", 0, 0.5, 0.5], ["Bi", "4g", 0, 0.2955, 0]], "relaxed_in": "r²SCAN+rVV10", "starting_structure": "a measured one from the Crystallography Open Database"}, "values": {"filled_shells": {"Ba 5p": {"electrons_per_atom": 6.0, "centre_eV": -13.89, "lower_mark_eV": -14.1, "upper_mark_eV": -13.5}, "Bi 6s": {"electrons_per_atom": 1.9, "centre_eV": -10.47, "lower_mark_eV": -11.8, "upper_mark_eV": -7.9}, "Bi 6p": {"electrons_per_atom": 4.0, "centre_eV": -1.98, "lower_mark_eV": -4.7, "upper_mark_eV": -0.6}}, "states_at_the_fermi_level_per_eV_per_atom": 0.45, "mean_states_per_eV_per_atom_in_ranges_from_the_fermi_level": {"−1.5 to 0 eV": 0.69, "−0.3 to 0 eV": 0.48, "0 to 0.3 eV": 0.34, "0 to 1.5 eV": 0.36}, "shares_at_the_fermi_level_percent": {"Bi 6p": 72, "Ba 5d": 20, "Bi 6s": 5, "the rest": 4}, "states_at_the_fermi_level_per_eV_per_atom_of_its_element": {"Ba 5d": 0.22, "Bi 6s": 0.039, "Bi 6p": 0.54}}, "ground_state": {"method": "r²SCAN+rVV10", "program": "our DFT code", "energy_above_hull_meV_per_atom": 0, "magnetic_order": "none"}, "notes_on_the_results": {"notes": ["Within 1.5 eV of the Fermi level the density of states, per eV and atom and averaged over about 0.1 eV, is highest (1.30) at the lower end of that range. Within 1.5 eV of the Fermi level it is lowest (0.18) at +0.65 eV.", "The remaining notes are on the crystal's structure and ground state.", "Learned potentials relaxed some other structures of this formula and put them higher, and DFT didn't calculate them, so one may still be lower."]}, "run_times": {"this_property": ["Our DFT code, r²SCAN+rVV10 single point with density of states, 2 runs (5 atoms, 9×9×9 k-mesh, 16×16×16 k-mesh for the density of states): 40 to 58 s each on 16 vCPUs.", "Of these, the runs added for the analysis of the shells used 15 vCPU-minutes.", "Of these, the runs added for the analysis of the Fermi level used 11 vCPU-minutes."]}}